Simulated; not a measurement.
{"reaction": "SiCl3(StBu) → SiCl3 + StBu", "what": "Loss of StBu from (tert-butanethiolato)trichlorosilane as a radical, in the gas", "ligands": {"StBu": "tert-butanethiolato"}, "about": "Each species is calculated as one uncharged molecule in vacuum, in its lowest form found, whatever its form in a real solid, liquid or vapour. Molecules are chosen to fill series, and some have never been made.", "series": ["Loss of StBu from MCl3(StBu) as a radical, in the gas", "Loss of X from SiCl3X as a radical, in the gas", "Loss of StBu from Si(StBu)Z3 as a radical, in the gas"], "method": {"program": "The DFT code, in Gaussian basis sets, with all electrons and scalar relativity (X2C).", "structures": "Shapes, conformers and spins were searched with the learned potential OrbMol-v2. The lowest few of each spin were then relaxed in PBE0-D3(BJ), which also gave the harmonic vibrations. That used x2c-TZVPPall on C and H, and the energies' basis on other atoms.", "energies": "Single points on those structures, each with a search for lower electronic states, in x2c-TZVPPall (quadruple zeta from K on) with added diffuse functions, and with no counterpoise correction. Open shells are unrestricted, and so is a singlet where that lowers it. Each species has the spin that is lowest in ωB97M-V, which is the main method. ωB97M(2) is a double hybrid.", "CCSD(T)": "On restricted Hartree–Fock orbitals, in x2c-TZVPPall, plus MP2's change on going to x2c-QZVPPall with added diffuse functions. Hf to Hg instead have cc-pwCVTZ-PP and cc-pwCVQZ-PP, with core potentials. The valence is correlated, with any shells just under it, and the rest is frozen. It isn't extrapolated to a complete basis.", "thermal_terms": "An ideal gas at 1 bar, of rigid rotors with PBE0-D3(BJ)'s unscaled harmonic vibrations. The entropy of modes under about 100 cm⁻¹ is damped by Grimme's formula. Only one conformer counts, so entropies and free energies of floppy molecules are rough. All the methods share these terms, and the spin–orbit shift.", "charges_and_bond_orders": "Intrinsic charges and spin populations come from the DFT code's own form of intrinsic atomic orbitals, and bond orders are Wiberg–Mayer indices in similar orbitals.", "spin_orbit_coupling": "Only degenerate radicals' first-order lowering is counted, from their PBE0 orbitals, or for a free atom from the DFT code's built-in PBE atom."}, "check_against_measurements": "This reaction counts as unchecked, as the check had too few cases like it. On 36 measured main-group bond enthalpies (nearly all to H, halogens or alkyls, and none of them to Ga or In), ωB97M-V is off by a mean of 10 kJ/mol (3.1%), and passes the marks that were set beforehand.", "check_of_the_search": "Of 139 random reactions that were searched again, with 2.5 times the effort and other random starts, 0 of 263 species and 2 of 32 saddles came out over 4 kJ/mol lower. The largest fall in a barrier was 41 kJ/mol (13%). The reaction enthalpies moved by a mean of 0.1 kJ/mol (0.04%). That leaves out 1 whose repeat hadn't ended.", "products_less_reactants": {"enthalpy_at_298_K_kJ_per_mol": {"ωB97M-V": 368.6, "PBE0-D3(BJ)": 352.6, "r²SCAN-D4": 342.1, "ωB97M(2)": 368.6, "CCSD(T)": 362.7}, "agreement": "The 5 values agree on its sign. They span 27 kJ/mol, or 7% of ωB97M-V's.", "its_parts_kJ_per_mol": {"ωB97M-V electronic energy": 379.0, "spin–orbit shift": -2.2, "PBE0-D3(BJ) zero-point energy": -9.4, "heating to 298 K": 1.3}, "PBE0-D3(BJ)_entropy_at_298_K_J_per_mol_K": 185, "ωB97M-V_Gibbs_energy_at_1_bar_kJ_per_mol": {"298 K": 314, "500 K": 274, "700 K": 235}, "D3(BJ)_dispersion's_part_of_PBE0's_value_kJ_per_mol": 21.0}, "the_broken_bond_in_PBE0-D3(BJ)": {"ligand": "StBu", "distances_Å": {"Si–S": 2.092}, "bond_order": 1.01, "relaxed_force_constant_N_per_m": 267, "ligand's_intrinsic_charge_e": -0.12, "ligand's_Bader_charge_e": -0.62, "electronic_energy_to_part_the_unrelaxed_fragments_kJ_per_mol": 366, "their_relaxation_afterwards_kJ_per_mol": {"the rest": -2, "the ligand": -3}}, "ceilings_on_the_rate": {"method": "A rough ceiling, as no path was searched: the equilibrium constant, times the rate at which the two products would rejoin if every collision of hard spheres 5 Å across did so, and at most kT/h. A barrier to rejoining, a change of spin or the need to line up makes the real rate lower, perhaps by powers of ten. It's the forward rate alone, in the high-pressure limit, so a small molecule at a reactor's pressure can be far slower, and a surface far faster. The rates aren't checked against measurements, and an error of 10 kJ/mol changes one 8-fold at 300 °C. The methods share their entropies, whose error can be tenfold too, and isn't in the spread.", "200 °C": {"log10_of_the_rate_per_s": {"ωB97M-V": -21.1, "PBE0-D3(BJ)": -19.3, "r²SCAN-D4": -18.2, "ωB97M(2)": -21.1, "CCSD(T)": -20.5}, "spread_across_methods_in_powers_of_ten": 2.9, "in_ωB97M-V": {"set_by": "the products' parting", "ΔH_kJ_per_mol": 367, "log10_of_the_prefactor_of_exp(−ΔH/RT)_per_s": 19.4}}, "300 °C": {"log10_of_the_rate_per_s": {"ωB97M-V": -14.0, "PBE0-D3(BJ)": -12.5, "r²SCAN-D4": -11.6, "ωB97M(2)": -14.0, "CCSD(T)": -13.5}, "spread_across_methods_in_powers_of_ten": 2.4, "in_ωB97M-V": {"set_by": "the products' parting", "ΔH_kJ_per_mol": 366, "log10_of_the_prefactor_of_exp(−ΔH/RT)_per_s": 19.3}}, "400 °C": {"log10_of_the_rate_per_s": {"ωB97M-V": -9.0, "PBE0-D3(BJ)": -7.8, "r²SCAN-D4": -6.9, "ωB97M(2)": -9.0, "CCSD(T)": -8.5}, "spread_across_methods_in_powers_of_ten": 2.1, "in_ωB97M-V": {"set_by": "the products' parting", "ΔH_kJ_per_mol": 365, "log10_of_the_prefactor_of_exp(−ΔH/RT)_per_s": 19.3}}}, "species": [{"species": "SiCl3(StBu)", "name": "(tert-butanethiolato)trichlorosilane", "formula": "C4H9Cl3SSi", "spin": "singlet", "starts_relaxed": {"by the learned potential": 24, "by DFT, until clearly higher": 2}, "in_PBE0-D3(BJ)": {"bonds_to_the_centre": [{"ligand": "Cl", "count": 3, "distances_Å": {"Si–Cl": 2.041}, "bond_order": 0.87, "relaxed_force_constant_N_per_m": 279, "ligand's_intrinsic_charge_e": -0.3}, {"ligand": "StBu", "count": 1, "distances_Å": {"Si–S": 2.092}, "bond_order": 1.01, "relaxed_force_constant_N_per_m": 267, "ligand's_intrinsic_charge_e": -0.12}], "angles_degrees": {"Cl–Si–Cl": [106, 108, 109], "Cl–Si–S": [105, 115]}, "centre's_charge_e": {"intrinsic": 1.02, "Bader": 2.87}, "dipole_moment_D": 3.01, "highest_filled_level_eV": -7.52, "orbital_gap_eV": 6.83, "zero_point_energy_kJ_per_mol": 341.3, "entropy_at_298_K_J_per_mol_K": 466, "strongest_harmonic_infrared_bands_[cm⁻¹,km/mol]": [[580, 139], [595, 199], [620, 149], [1185, 74], [3048, 58]], "atoms_Å": "Si 0.000 0.000 0.000; Cl -1.030 -1.639 0.649; Cl 1.688 -0.713 -0.905; Cl -1.148 0.940 -1.391; C 1.480 -0.664 2.931; C 1.652 0.813 2.632; C 1.430 1.636 3.894; C 3.024 1.103 2.045; S 0.343 1.453 1.465; H 1.670 -1.284 2.054; H 0.478 -0.884 3.300; H 2.201 -0.954 3.700; H 0.451 1.435 4.331; H 1.506 2.706 3.691; H 2.197 1.375 4.627; H 3.190 0.546 1.124; H 3.143 2.165 1.832; H 3.792 0.808 2.766"}}, {"species": "SiCl3", "name": "silicon trichloride", "formula": "Cl3Si", "spin": "doublet", "⟨S²⟩_in_ωB97M-V": 0.752, "starts_relaxed": {"by the learned potential": 16, "by DFT, until clearly higher": 3}, "in_PBE0-D3(BJ)": {"bonds_to_the_centre": [{"ligand": "Cl", "count": 3, "distances_Å": {"Si–Cl": 2.043}, "bond_order": 0.97, "relaxed_force_constant_N_per_m": 277, "ligand's_intrinsic_charge_e": -0.28}], "angles_degrees": {"Cl–Si–Cl": [109]}, "centre's_charge_e": {"intrinsic": 0.83, "Bader": 2.2}, "centre's_intrinsic_spin_population": 0.73, "dipole_moment_D": 0.56, "highest_filled_level_eV": -7.11, "orbital_gap_eV": 3.62, "zero_point_energy_kJ_per_mol": 13.2, "entropy_at_298_K_J_per_mol_K": 320, "strongest_harmonic_infrared_bands_[cm⁻¹,km/mol]": [[162, 2], [237, 5], [470, 19], [586, 336]], "atoms_Å": "Si 0.000 0.000 0.000; Cl 1.492 -1.090 -0.872; Cl 0.584 1.951 0.158; Cl -0.384 -0.747 1.862"}}, {"species": "StBu", "name": "tert-butanethiyl radical", "formula": "C4H9S", "smiles": "CC(C)(C)[S]", "spin": "doublet", "⟨S²⟩_in_ωB97M-V": 0.753}], "run_times": ["search over shapes, conformers and spins, with the learned potential OrbMol-v2, 3 runs (4 to 18 atoms): 11 to 72 s each on 4 vCPUs (AMD EPYC).", "PBE0-D3(BJ) relaxations and vibrations, in the DFT code (18 atoms): 239 s on 8 vCPUs (AMD EPYC).", "single points in four functionals, with PBE0's charges and bond orders, in the DFT code (18 atoms): 169 s on 8 vCPUs (AMD EPYC).", "PBE0-D3(BJ) relaxations and vibrations, in the DFT code, 2 runs (4 to 14 atoms): 69 to 130 s each on 4 vCPUs (AMD EPYC).", "single points in four functionals, with PBE0's charges and bond orders, in the DFT code, 2 runs (4 to 14 atoms): 15 to 138 s each on 4 vCPUs (AMD EPYC).", "CCSD(T) in a triple-zeta basis, and MP2 in a quadruple-zeta one, in the DFT code (18 atoms): 347 s on 32 vCPUs (AMD EPYC).", "CCSD(T) in a triple-zeta basis, and MP2 in a quadruple-zeta one, in the DFT code (4 atoms): 19 s on 8 vCPUs (AMD EPYC).", "CCSD(T) in a triple-zeta basis, and MP2 in a quadruple-zeta one, in the DFT code (14 atoms): 287 s on 16 vCPUs (AMD EPYC).", "PBE0-D3(BJ) single points of the two unrelaxed fragments, in the DFT code (14 atoms): 15 s on 4 vCPUs (AMD EPYC)."]}